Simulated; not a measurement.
{"formula": "CaAu2SnSe4", "space_group": "I222", "property": "electric field gradients and quadrupole couplings", "method": {"name": "r²SCAN+rVV10", "program": "dft", "known_error": "These runs use's own PAW data, which differ from the ground state's."}, "notes": ["The gradients are for atoms at rest. Vzz is the tensor's principal value of largest size. A coupling is the size of eQVzz/h, for the isotope's tabulated quadrupole moment Q (Stone, IAEA, INDC(NDS)-0833, 2021).", "Spin–orbit coupling is left out, which can move the gradients at and beside Au and Sn. In our tests it moved some heavy elements' by next to nothing, and Bi's in Bi₂Se₃ by over half.", "The remaining notes are on the crystal's structure and ground state.", "The gap in r²SCAN+rVV10 is typically 20 to 30% too narrow, by our tests."], "caution": "Some of these results are doubtful; see the notes after them.", "structure": {"cell": {"a": 6.697, "b": 7.294, "c": 8.876}, "sites": [["Ca", "2a", 0, 0, 0], ["Au", "4h", 0.5, 0.2853, 0], ["Sn", "2d", 0, 0.5, 0], ["Se", "8k", 0.2111, 0.288, 0.8337]], "relaxed_in": "r²SCAN+rVV10", "starting_structure": "a calculated one from the Alexandria database"}, "values": {"sites": {"Ca": {"Vzz_1e21_V_per_m2": -2.4, "asymmetry": 0.22, "isotope": "43Ca", "quadrupole_coupling_size_MHz": 2.37, "highest_NQR_line_MHz": 0.505}, "Au": {"Vzz_1e21_V_per_m2": -44.2, "asymmetry": 0.02, "Vzz_axis": "towards a neighbouring Se", "isotope": "197Au", "quadrupole_coupling_size_MHz": 584, "highest_NQR_line_MHz": 292}, "Sn": {"Vzz_1e21_V_per_m2": 3.65, "asymmetry": 0.55}, "Se": {"Vzz_1e21_V_per_m2": -27.1, "asymmetry": 0.81}}}, "ground_state": {"method": "r²SCAN+rVV10", "program": "dft", "energy_above_hull_meV_per_atom": 93, "magnetic_order": "none"}, "notes_on_the_results": {"notes": ["Among the atoms of Au, Vzz lies along 2 different directions.", "By Löwdin's projections in the DFT code, Au's d orbitals hold 9.73 electrons, and dxy + dx²−y² − (dxz + dyz)/2 − dz² is +0.19, with z along the axis of Vzz. These counts move charge from anions to cations, so they compare only between sites with like neighbours, and to about 0.03 electron. A positive imbalance makes Vzz more positive, but uneven p orbitals, which aren't counted, often outweigh it.", "The gradient at Au is less sure than the known error says. Those of linear gold(I) were 11 to 38% too small, and those of square-planar gold(III) up to 1.9 mm/s off, most of all where the measured one is near zero.", "Where the asymmetry is near 1, Vzz's sign and axis say little."]}, "run_times": {"this_property": ["r²SCAN+rVV10 single point with electric field gradients (8 atoms, 192 k-points): 20 s on 4 vCPUs (Intel Xeon).", "r²SCAN+rVV10 single point (8 atoms, 192 k-points): 30 s on 4 vCPUs (AMD EPYC).", "Together these used 3.3 vCPU-minutes."]}}